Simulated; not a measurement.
{"formula": "K2Hg2(SO3)Cl4", "space_group": "P2_1/m", "property": "relaxed structure and formation energy", "method": {"name": "r²SCAN", "program": "dft", "known_error": "On oxides and halides in our tests, it missed measured formation enthalpies by 0.07 eV per atom and volumes by 1% on average. Its competing phases and elements may have used any of our builds. Put on one zero, their energies agreed within 0.13 meV per atom in nine of ten, but about one magnetic run in fifty ended in another state."}, "notes": ["The values with spin–orbit coupling rest on a further run, with no atom moved. All the others leave it out.", "The hull is built from a list of measured and predicted phases of these elements, in the same method. Most of those were relaxed by a learned potential and then loosely by DFT, which in a few left the potential's cell as it was.", "A label such as K1 counts that element's sites, in the structure's order.", "Our list of phases has no other structure of this formula, so none was compared.", "The gap in r²SCAN is typically 20 to 30% too narrow, by our tests."], "values": {"formation_energy_eV_per_atom": -1.42, "energy_above_hull_meV_per_atom": 36, "cohesive_energy_eV_per_atom": 3.03, "band_gap_eV": 2.7, "gap_is_direct": false, "least_direct_gap_eV": 3.1, "density_g_per_cm3": 4.21, "volume_Å3_per_atom": 23.06, "magnetic_order": "none", "formation_energy_with_spin_orbit_eV_per_atom": -1.419, "band_gap_with_spin_orbit_eV": 2.7, "least_direct_gap_with_spin_orbit_eV": 3.1, "dimensions_of_bonding": 3, "is_polar": false, "nearest_neighbours_Å": {"O–S": 1.46, "Hg–Cl": 2.35, "Hg–S": 2.39, "K–O": 2.57}, "neighbours": {"K1": "4 O (2 at 2.82 and 2 at 2.92 Å) and 5 Cl at 3.25 to 3.55 Å", "K2": "5 O (1 at 2.57, 2 at 2.79 and 2 at 3.29 Å) and 3 Cl (1 at 3.21 and 2 at 3.46 Å) [1 more Cl at 3.69 Å]", "Hg1": "1 S at 2.39 Å and 4 Cl (1 at 2.44, 1 at 2.96 and 2 at 3.01 Å) [1 more Cl at 3.32 Å]", "Hg2": "5 Cl (2 at 2.35 to 2.38 and 3 at 2.92 to 3.04 Å, the nearest two 172° apart) [1 more Cl at 3.32 Å]", "O1": "1 S at 1.46 Å and 3 K (1 at 2.57 and 2 at 3.29 Å)", "O2": "1 S at 1.48 Å and 3 K (1 at 2.79, 1 at 2.82 and 1 at 2.92 Å)", "S": "3 O (1 at 1.46 and 2 at 1.48 Å) and 1 Hg at 2.39 Å", "Cl1": "4 Hg (1 at 2.92, 1 at 2.96 and 2 at 3.04 Å) and 1 K at 3.55 Å", "Cl2 and Cl3": "1 Hg at 2.35 to 2.38 Å and 3 K at 3.21 to 3.48 Å", "Cl4": "3 Hg (1 at 2.44 and 2 at 3.01 Å) and 1 K at 3.25 Å"}, "shortest_distances_of_other_pairs_Å": {"Hg–O": 3.13, "K–S": 3.42, "Hg–Hg": 3.86}, "lowest_mixture_of_other_formulas": [{"formula": "KHgCl3", "space_group": "Pnma", "share_of_atoms": 0.433, "formation_energy_eV_per_atom": -1.399, "structure_is_by_analogy": true}, {"formula": "K2S2O7", "space_group": "C2/c", "share_of_atoms": 0.33, "formation_energy_eV_per_atom": -1.808, "structure_is_from": "the Materials Project"}, {"formula": "HgCl", "space_group": "I4/mmm", "share_of_atoms": 0.12, "formation_energy_eV_per_atom": -0.711, "structure_is_from": "the Materials Project"}, {"formula": "K2SO4", "space_group": "Pnma", "share_of_atoms": 0.07, "formation_energy_eV_per_atom": -2.047, "structure_is_from": "the Materials Project"}, {"formula": "Hg3S2Cl2", "space_group": "I2_13", "share_of_atoms": 0.047, "formation_energy_eV_per_atom": -0.542, "structure_is_from": "the Materials Project"}], "energy_above_that_mixture_meV_per_atom": 36}, "structure": {"cell": {"a": 9.612, "b": 5.997, "c": 10.253, "beta": 110.57}, "sites": [["K", "2e", 0.1014, 0.25, 0.1776], ["K", "2e", 0.628, 0.25, 0.9444], ["Hg", "2e", 0.0857, 0.25, 0.6336], ["Hg", "2e", 0.613, 0.25, 0.4723], ["O", "2e", 0.3521, 0.25, 0.9184], ["O", "4f", 0.1384, 0.0471, 0.9331], ["S", "2e", 0.1905, 0.25, 0.8823], ["Cl", "2e", 0.3382, 0.25, 0.5325], ["Cl", "2e", 0.4793, 0.25, 0.2311], ["Cl", "2e", 0.7769, 0.25, 0.7085], ["Cl", "2e", 0.9185, 0.25, 0.391]], "relaxed_in": "r²SCAN", "before_relaxation": {"source": "a calculated one from the Materials Project", "space_group": "P2_1/m", "cell": {"a": 9.799, "b": 6.117, "c": 10.429, "beta": 110.48}, "sites": [["K", "2e", 0.0999, 0.25, 0.1771], ["K", "2e", 0.6278, 0.25, 0.9436], ["Hg", "2e", 0.0926, 0.25, 0.6318], ["Hg", "2e", 0.6159, 0.25, 0.4724], ["O", "2e", 0.3525, 0.25, 0.9194], ["O", "4f", 0.1402, 0.0495, 0.9314], ["S", "2e", 0.1926, 0.25, 0.8819], ["Cl", "2e", 0.3377, 0.25, 0.5326], ["Cl", "2e", 0.4811, 0.25, 0.2339], ["Cl", "2e", 0.7768, 0.25, 0.7068], ["Cl", "2e", 0.9199, 0.25, 0.3924]]}}, "notes_on_the_results": {"notes": ["DFT reaches this structure both by itself and after a learned potential has taken the relaxation's first steps. No distortion of lower symmetry was looked for, except any that an order of spins or orbitals brings, so the crystal may be unstable against one.", "Through its 4 Cl, Hg1 shares edges with 2 Hg, and corners with 5 Hg (Hg–Cl–Hg 99 to 172°). Through its 5 Cl, Hg2 shares edges with 2 Hg, and corners with 5 Hg (Hg–Cl–Hg 99 to 172°). Through its 3 O, S shares no corner. That count leaves out K.", "The formation energy is relative to bcc K, solid Hg, O₂ molecules, orthorhombic S₈ and Cl₂ molecules.", "The relaxed crystal is itself among the listed phases, one from the Materials Project, and the Materials Project or the COD lists a sample in its space group.", "No moments survive from a start with parallel spins.", "The band gap is indirect, from the zone-boundary point k = (0.5, 0.5, −0.5) to the zone-boundary point k = (0, 0, 0.5). The least direct gap lies at a point near k = (0.38, 0, −0.51). Here k is in the reciprocal axes of the conventional cell."]}, "run_times": {"relaxation_and_ground_state": ["r²SCAN single point, 3 runs (24 atoms): from 14 s (12 k-points) to 43 s (16 k-points, spin-polarised) on 4 vCPUs (AMD EPYC), summing to 96 s.", "r²SCAN relaxation, 4 runs (24 atoms): from 12 s (12 k-points, 7 steps) to 19 s (16 k-points, 9 steps) on 16 vCPUs (AMD EPYC), summing to 64 s.", "r²SCAN single point with band energies, 3 runs (24 atoms, 16 k-points): from 14 s (bands at 19 k-points) to 18 s (bands at 56 k-points) on 16 vCPUs (AMD EPYC), summing to 48 s.", "r²SCAN+SOC single point with band energies (24 atoms, 12 k-points, bands at 15 k-points): 27 s on 16 vCPUs (AMD EPYC).", "Together these used 43 vCPU-minutes."]}}